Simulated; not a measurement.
{"formula": "Zn7P10", "space_group": "Fdd2", "property": "point defect", "of": {"defect": "Ge on P's site", "site": ["P", "16b", 0.0497, 0.3696, 0.5967]}, "method": {"name": "r²SCAN supercell at one k-point, searched from several starting structures in PBEsol, corrected for its size, and set against HSE06's band edges", "program": "VASP 6.6.1, with our DFT code for the band edges and the permittivity, and pydefect 0.10.1 for the correction", "known_error": "Twenty-four acceptors' levels were 0.26 eV from measured ones on average, and mostly too deep; formation energies were 0.5 eV off for Schottky and Frenkel pairs, nearly all in halides, and a like calculation of neutral oxygen vacancies was 0.8 eV off."}, "notes": ["Charges from +1 to −1 were calculated, in a supercell of 102 atoms whose images lie 12.6 Å apart. There, at one mean-value k-point, away from Γ, VASP relaxed eleven defect structures with PBEsol, and then, with r²SCAN, the best at each charge that the defect held. A relaxation stops, often at its first step in the second functional, once it is predicted to gain under 4 meV more in the first or 8 meV in the second, and that gain is counted. One that runs out of steps may have up to 50 meV left. The size correction (after Kumagai and Oba) uses a static permittivity of 18 to 20 by axis. Of three sites it is on the one that is lowest at a charge of −1, by 0.15 and 0.54 eV in PBEsol. Its other charges were started only there, and on another site its levels may differ. Of the five sites that P has, only three were calculated.", "The remaining notes are on the crystal's structure and ground state.", "The gap in r²SCAN is typically 20 to 30% too narrow, by our tests."], "caution": "Some of these results are doubtful; see the notes after them.", "structure": {"cell": {"a": 21.507, "b": 26.074, "c": 4.36}, "sites": [["Zn", "8a", 0, 0, 0], ["Zn", "16b", 0.0002, 0.2019, 0.4709], ["Zn", "16b", 0.1117, 0.2896, 0.6666], ["Zn", "16b", 0.1204, 0.4226, 0.2698], ["P", "16b", 0.036, 0.1376, 0.821], ["P", "16b", 0.0416, 0.0611, 0.6375], ["P", "16b", 0.0439, 0.4402, 0.8615], ["P", "16b", 0.0497, 0.3696, 0.5967], ["P", "16b", 0.0798, 0.2482, 0.2149]], "relaxed_in": "r²SCAN", "starting_structure": "a calculated one from the Materials Cloud three-dimensional crystals database, as copied in the data set Massive Atomic Diversity"}, "values": {"host_band_gap_eV": 2.12, "stable_charges": [1, 0, -1], "transition_levels": [{"charges": "+1/0", "above_valence_band_eV": 0.5, "below_conduction_band_eV": 1.61}, {"charges": "0/-1", "above_valence_band_eV": 0.59, "below_conduction_band_eV": 1.52}], "formation_energy_with_fermi_level_at_valence_band_top_eV": {"+1": 0.54, "0": 1.04, "-1": 1.64}, "formation_energy_with_fermi_level_in_mid_gap_eV": 0.58, "growth_for_these_energies": {"favours_the_defect": "most", "chemical_potentials_from_elements_at_0_K_eV": {"Ge": -0.17, "P": -0.4}, "in_equilibrium_with": ["the phases into which the crystal would decompose, in its place", "solid ZnP₂ from the Materials Project", "solid Zn₃P₂ from the Materials Project", "solid ZnGeP₂ from the Materials Project"]}, "unpaired_electrons": {"+1": 0, "0": 1, "-1": 0}, "capture_of_a_carrier": {"charge_before": 0, "captures": "electron", "zero_phonon_line_eV": 1.52, "relaxation_energy_eV": 0.2, "mean_phonon_energy_meV": 23, "huang_rhys_factor": 8.9, "classical_barrier_to_nonradiative_capture_eV": 2.12, "emission_peak_if_radiative_eV": 1.32, "emission_width_at_300_K_eV": 0.25}}, "ground_state": {"method": "r²SCAN", "program": "our DFT code", "energy_above_hull_meV_per_atom": 71, "magnetic_order": "none"}, "notes_on_the_results": {"notes": ["Aligned by the mean electrostatic potential, HSE06's valence-band top lies 0.28 eV below r²SCAN's, and its conduction-band bottom 0.14 eV above r²SCAN's, whose gap is 1.69 eV with the supercell's settings. Unless it is said below, a deep level stays put while those edges move, so its depth changes by that edge's shift.", "At a charge of −1, it has 2 P at 2.32 Å and 3 Zn at 2.47 to 2.65 Å, where P had 2 P at 2.18 to 2.21 Å and 3 Zn at 2.49 to 2.70 Å. At a charge of 0, with one unpaired electron and 30% of the atoms' spin on one Ge, it has 2 P at 2.33 Å and 3 Zn at 2.48 to 2.72 Å, where P had 2 P at 2.18 to 2.21 Å and 3 Zn at 2.49 to 2.70 Å. At a charge of +1, it has 2 P at 2.30 to 2.33 Å and 2 Zn at 2.53 to 2.58 Å, where P had 2 P at 2.18 to 2.21 Å and 3 Zn at 2.49 to 2.70 Å (of which 1 Zn is now 3.61 Å away), and lies 0.6 Å off the site.", "These energies put the crystal 71 meV per atom above its competing phases of other formulas, so it is taken as level with them, which narrows the chemical potentials' range or fixes them.", "At a charge of 0 the defect can capture an electron from the conduction-band bottom, which frees 1.52 eV. The atoms then move, by 2.0 amu^½ Å in mass-weighted distance, and give 0.20 eV to phonons, so the emission peaks at 1.32 eV. Of that relaxation, 0.05 eV is the correction for the cell's size, mostly for the ions' polarisation beyond it. The motion and its forces are only those within the cell. By the forces that set off that motion, the phonons' mean energy is 23 meV, and so the Huang–Rhys factor is 8.9. That makes the band 0.16 eV wide at half its height in the cold, and 0.25 eV at 300 K. The two states' parabolas cross 2.1 eV up, which is the classical barrier to capture without light. Any error in HSE06's gap passes into these energies. Stiff modes rule the phonons' mean energy, so the Huang–Rhys factor is a lower bound. In our tests in GaN, this method's emission peaks were 0.15 to 0.9 eV too low.", "With the Fermi level less than 0.48 eV below the conduction-band bottom its energy is below zero, so it would form until it had pushed the Fermi level back. No growth is in equilibrium with so unstable a crystal. Its own atoms' chemical potentials are on average 0.07 eV higher than those that are used, and one element's may be many times that, which would shift the formation energies, but not the levels.", "The charge 0 is stable by only 0.04 eV, which is within this method's error, so it may not be stable at all. Only the nearest neighbours are listed, so longer bonds may be left out."]}, "run_times": {"this_property": ["Our DFT code, r²SCAN single point (34 atoms, 24 k-points): 27 s on 4 vCPUs (AMD EPYC).", "Our DFT code, HSE06 single point with band energies (34 atoms, 24 k-points, bands at 4 k-points): 5.6 min on 32 vCPUs (AMD EPYC).", "Our DFT code, r²SCAN single point with band energies (34 atoms, 40 k-points, bands at 4 k-points): 17 s on 16 vCPUs (AMD EPYC).", "Our DFT code, r²SCAN DFPT Γ-point phonons, permittivity and Born charges with their ground state (34 atoms, 36 k-points, 243-point k-mesh for the density and further k-points of its own for the field's response): 6.6 min on 16 vCPUs (AMD EPYC).", "pydefect, finite-size charge corrections, 15 runs: 2 to 3 s each on 4 vCPUs (AMD EPYC), summing to 36 s.", "Its runs, timed or not, include those on the perfect crystal, and any on an element, but not those behind its hull of competing phases."]}}